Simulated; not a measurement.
{"formula": "YSF", "space_group": "P6_3/mmc", "property": "lattice thermal conductivity", "of": {"temperature_K": 300}, "method": {"name": "harmonic phonons by finite displacements in r²SCAN", "program": "Our DFT code for the forces and phonopy 4.13 for the interpolation, with our own scripts for the force constants and sums", "known_error": "In our tests of r²SCAN, 11 of 136 crystals with a measured structure had an imaginary mode, and in 7 crystals whose lowest mode was at 20i to 73i cm⁻¹, VASP's lay within 9 cm⁻¹ of it."}, "notes": ["The remaining notes are on the crystal's structure and ground state.", "A real form can lie above another if it is made at high pressure or temperature. DFT can also misrank two forms, as r²SCAN puts rutile above anatase, and hcp Co above bcc.", "The gap in r²SCAN is typically 20 to 30% too narrow, by our tests."], "caution": "Some of these results are doubtful; see the notes after them.", "values": {"conductivity_W_per_m_K": null}, "structure": {"cell": {"a": 4.039, "c": 16.784}, "sites": [["Y", "2a", 0, 0, 0], ["Y", "2c", "1/3", "2/3", 0.25], ["S", "4f", "1/3", "2/3", 0.0861], ["F", "2b", 0, 0, 0.25], ["F", "2d", "1/3", "2/3", 0.75]], "relaxed_in": "r²SCAN", "starting_structure": "a measured one from the Crystallography Open Database"}, "ground_state": {"method": "r²SCAN", "program": "our DFT code", "energy_above_hull_meV_per_atom": 40, "magnetic_order": "none"}, "notes_on_the_results": {"notes": ["No conductivity was calculated, since the Boltzmann equation needs every phonon to be real.", "There are imaginary modes at 6 of the 8 wavevectors that were calculated. The lowest calculated mode is 114i cm⁻¹ at Γ. It has 100% of its kinetic energy on F, and moves the atoms mostly along c. F moves furthest. So the crystal would distort at 0 K, unless zero-point motion prevents it. Heat can make such a structure stable, which harmonic phonons can't show.", "The remaining notes are on the crystal's structure and ground state.", "The crystal lies 40 meV per atom above another structure of this formula, one from the Materials Project in space group P4/nmm."]}, "run_times": {"this_property": ["Our DFT code, r²SCAN single point, 11 runs (12 atoms, 96 k-points): 14 to 31 s each on 4 vCPUs (AMD EPYC), summing to 4.8 min.", "Our DFT code, r²SCAN single point, 40 runs: from 13 s (24 atoms, 48 k-points) to 39 s (48 atoms, 24 k-points) on 16 vCPUs (AMD EPYC), summing to 17 min.", "Our DFT code, r²SCAN DFPT permittivity and Born charges with their ground state (12 atoms, 72 k-points, further k-points of its own for the field's response): 19 s on 16 vCPUs (AMD EPYC).", "phonopy, phonon spectrum and thermal properties from given force constants (12 atoms): 4 s on 4 vCPUs (Intel Xeon).", "phonopy, phonon density of states from given force constants (12 atoms): 3 s on 4 vCPUs (Intel Xeon).", "Together these used 4.8 vCPU-hours."]}}